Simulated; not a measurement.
{"property": "adsorption energy", "adsorbate": "Si(nPr)(OMe)3", "adsorbate_name": "trimethoxy(propyl)silane", "adsorbate_formula": "C6H16O3Si", "surface": "bare Cu(111)", "series": ["Adsorption of Si(nPr)(OMe)3 on the close-packed faces of bare metals, changing the metal", "Adsorption of Si(nPr)(OMe)3 on the metals, nitrides and oxides that meet in selective deposition, changing the surface"], "definition": "The energy of the slab with one adsorbate, less those of the relaxed clean slab and the free adsorbate, so that a negative one means binding. It has no zero-point, thermal or spin–orbit term.", "method": "Plane-wave PAW DFT, with a dipole correction and Gaussian smearing of 0.2 eV, extrapolated to none. r²SCAN+rVV10 relaxed the slabs at a cutoff of 570 eV with a shifted 2×2 mesh, and their energies are single points with a shifted 3×3 mesh. rev-vdW-DF2 and vdW-DF2 each relaxed the lowest structure and its references again, with no search of its own (so a looser form may be lower in it) and with the slab scaled to its own lattice, at 510 eV (570 for vdW-DF2). The free adsorbate is in a box, at Γ with 0.01 eV of smearing, relaxed from a conformer that the learned potential OrbMol chose. The DFT code's cutoffs are the middle of a smooth edge, and its single points have its search for lower electronic states. The slab's runs have no spin.", "slab": "The slab was cut from the bulk crystal, with 4 atomic layers. The lowest 2 are held at the bulk's places. Its pattern was then repeated in a wider cell. Its cell has 108 Cu, and one adsorbate on one side, which is 0.67 per nm².", "search": "The learned potential PET-MAD with D3 and another learned potential proposed poses from 240 starts and 48 further moves. DFT took a few steps in 10 trials, and went on to relax 4. The search was for the whole molecule, and didn't look for its reactions, whose products may lie much lower. Starts were put in contact, so a barrier may lie between the gas and a structure here.", "known_errors": "Against 16 measured energies of NH₃ and small organic molecules on Cu, Ag, Au and Pt, r²SCAN+rVV10 failed our check. It missed them by 0.22 eV on average (31% of their mean), always binding too strongly, and changes between like cases by 0.22 eV (42%). The other methods' errors in the energies were 11% in rev-vdW-DF2, 34% in vdW-DF2 and 55% in RPBE (4 cases). None of those adsorbates had Si. Against the RPA on its own structures, on Cu, Ru, Mo and TiN, r²SCAN+rVV10 bound molecules more strongly by 0.42 eV on average (44%, in 38 cases), and atoms and radicals by 0.45 eV (12%, in 17). rev-vdW-DF2 did so by 21% and 13%. In 70 random cases, two searches that were at least as thorough as this one differed by over 0.05 eV in five (by up to 1.2 eV, or about 50%), and in a sixth only one of them found a minimum with the molecule whole. So a lower structure is missed in a few per cent or more. In 25 cases, 1.3 to 2 times the area moved the energy by 0.02 eV on average (1%), and 0.19 at most. On ten metallic faces two more held layers moved CO's and O's energies by 0.06 eV on average (2%), and by 0.13 at most.", "adsorption_energy_eV": {"r²SCAN+rVV10": -1.29, "rev-vdW-DF2": -0.94, "vdW-DF2": -0.73}, "agreement": "The 3 functionals agree on the sign. They span 0.56 eV, or 43% of r²SCAN+rVV10's value.", "log10_of_the_desorption_rate_per_s": {"about": "Only an estimate, which takes the binding energy for the barrier. Its prefactor of 1e16 per second is assumed, and could be off by two or three powers of ten. Each 0.1 eV of error in the energy is about another, and r²SCAN+rVV10 mostly binds too strongly, so the true rate is probably higher, and may lie outside the range. A reaction may come first.", "150 °C": {"r²SCAN+rVV10": 1, "range_over_the_functionals": [1, 7]}, "300 °C": {"r²SCAN+rVV10": 5, "range_over_the_functionals": [5, 10]}}, "in_r²SCAN+rVV10": {"geometry": {"about": "A bond here is a distance within 0.4 Å of the sum of two covalent radii, or 0.3 Å with H.", "binding": "2 of its O are each bonded to 1 Cu of the surface.", "bonds_to_the_surface": {"adsorbate O (which had bonds to 1 C and 1 Si) to surface Cu": {"ang": [2.24, 2.24], "bond_index_ICOBI": [0.09, 0.09]}}, "height_of_its_lowest_O_over_the_outermost_Cu_ang": 2.33, "its_most_changed_bonds_free_and_adsorbed_ang": {"Si–O": [[1.628, 1.655], [1.643, 1.655], [1.63, 1.624]], "C–O": [[1.418, 1.442], [1.418, 1.442], [1.421, 1.432]]}, "largest_move_in_the_slab_but_for_H_ang": {"Cu": 0.09}, "shortest_distance_to_its_periodic_images_ang": 5.04}, "parts_of_the_energy_eV": {"straining_the_slab": 0.07, "straining_the_adsorbate": 0.12, "between_its_periodic_images_without_the_slab": 0.0, "joining_the_two_in_those_shapes": -1.48}, "rVV10's_term_within_the_whole_eV": -0.73, "bader_charges_e": {"net_on_the_adsorbate's_atoms": -0.05, "at_its_closest_bonds_before_and_after": {"adsorbate O (which had bonds to 1 C and 1 Si)": [-1.41, -1.4], "surface Cu": [-0.03, 0.14]}}, "dipole_of_the_free_adsorbate_debye": 1.21, "work_function_clean_and_covered_eV": [4.94, 3.94], "d_band_centre_of_the_clean_site_from_the_fermi_level_eV": {"Cu": -2.6}, "other_relaxed_structures": [{"binding": "Its O is near enough to the surface's Cu for a long or partial bond.", "closest_bonds": ["adsorbate O (which had bonds to 1 C and 1 Si) to surface Cu, 2.55 Å"], "energy_from_the_same_zero_eV": -0.93}], "structure": {"about": "In Å, from the slab's nearest atom, with z along the outward normal.", "cell_ang": [[13.081, 0.0, 0.0], [-6.541, 11.329, 0.0], [0.0, 0.0, 30.0]], "adsorbate": ["Si 1.08 -0.68 3.27", "C -0.85 -4.33 4.00", "C -0.21 -3.15 3.27", "C 0.33 -2.07 4.22", "H -1.22 -5.07 3.28", "H -0.13 -4.82 4.65", "H -1.69 -4.00 4.61", "H 0.59 -3.52 2.63", "H -0.95 -2.71 2.59", "H -0.47 -1.69 4.86", "H 1.08 -2.50 4.89", "C -1.17 0.62 2.85", "O -0.01 0.02 2.24", "H -0.98 0.82 3.91", "H -2.03 -0.06 2.75", "H -1.39 1.56 2.34", "C 2.31 1.63 3.79", "O 1.68 0.44 4.28", "H 2.65 2.20 4.65", "H 3.16 1.38 3.15", "H 1.61 2.23 3.21", "C 3.40 -1.86 2.86", "O 2.26 -1.21 2.24", "H 3.48 -1.56 3.91", "H 3.29 -2.94 2.77", "H 4.30 -1.54 2.33"], "nearest_atoms_of_the_slab": ["Cu 0.00 0.00 0.00", "Cu 2.21 -1.27 0.00", "Cu -2.19 1.27 -0.12", "Cu 4.40 -2.54 -0.12", "Cu 0.00 -2.55 -0.12", "Cu 4.40 0.01 -0.12", "Cu 0.02 2.54 -0.11", "Cu -2.19 -1.27 -0.11", "Cu -2.17 -3.79 -0.09", "Cu 0.01 -5.05 -0.10", "Cu 2.20 -3.81 -0.11", "Cu 6.56 -1.26 -0.10", "Cu -2.17 3.78 -0.09", "Cu 2.21 1.29 -0.11", "Cu 4.38 2.52 -0.08", "Cu -4.35 0.00 -0.09", "Cu 2.20 3.78 -0.08", "Cu -2.17 -6.30 -0.08", "Cu 4.38 -5.04 -0.09"]}}, "as_the_other_functionals_relaxed_it": {"rev-vdW-DF2": {"lattice_longer_by_percent": 1.3, "bond_from_its_O_to_Cu_ang": 2.33}, "vdW-DF2": {"lattice_longer_by_percent": 5.4, "binding": "Its O is near enough to the surface's Cu for a long or partial bond.", "distance_from_its_O_to_Cu_ang": 2.64}}, "orbital_levels_from_the_vacuum_eV": {"about": "An empty level within 1.2 eV of the vacuum is left out.", "r²SCAN+rVV10": {"free_adsorbate": {"highest_filled": -6.64}}}, "runs_below": "They are those on the slab with its adsorbate, and any that ran out of memory. The references' had like inputs, and are left out with their warnings. The first steps were stopped after six on purpose, which the DFT code can call a failure.", "run_times": ["relaxations with a learned potential, and not DFT (134 atoms): 45 s on one shared H100.", "search for poses with the learned potential PET-MAD-S 1.6.0 and D3 (134 atoms): 1,704 s on 16 vCPUs (AMD EPYC).", "r²SCAN+rVV10 first steps from several poses in the DFT code, 3 runs (134 atoms): 1,663 to 3,313 s each on 8 vCPUs (AMD EPYC).", "r²SCAN+rVV10 relaxation, 4 runs (134 atoms): 267 to 2,824 s each on 8 vCPUs (AMD EPYC).", "r²SCAN+rVV10 single point, 3 runs (134 atoms): 535 to 1,098 s each on 16 vCPUs (AMD EPYC).", "rev-vdW-DF2 relaxation (134 atoms): 645 s on 8 vCPUs (AMD EPYC).", "rev-vdW-DF2 single point (134 atoms): 196 s on 16 vCPUs (AMD EPYC).", "run in the DFT code that needed more memory: 140 s on 8 vCPUs (AMD EPYC).", "vdW-DF2 relaxation (134 atoms): 719 s on 16 vCPUs (AMD EPYC).", "vdW-DF2 single point (134 atoms): 116 s on 32 vCPUs (AMD EPYC)."]}